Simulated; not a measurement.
{"formula": "Rb2TlMoBr6", "space_group": "Pmmn", "property": "electric field gradients and quadrupole couplings", "method": {"name": "r²SCAN+U+rVV10 (U = 2.7 eV on Mo)", "program": "dft", "known_error": "In our tests on 74 crystals, none a known magnet or with a U, 83 quadrupole couplings lay typically 10% from the measured ones, but small ones can be far off, and in four salts with nearly degenerate d orbitals Fe's Mössbauer splittings were mostly 1.6 to 3 times too large."}, "notes": ["The gradients are for atoms at rest. Vzz is the tensor's principal value of largest size. A coupling is the size of eQVzz/h, for the isotope's tabulated quadrupole moment Q (Stone, IAEA, INDC(NDS)-0833, 2021). A site's number counts its element's sites in the structure's order.", "Spin–orbit coupling is left out, which can move the gradients at and beside Tl. In our tests it moved some heavy elements' by next to nothing, and Bi's in Bi₂Se₃ by over half.", "We haven't compared a gradient at Tl with measurement, so the known error doesn't cover it.", "The gradients are those of the magnetic state, whose order, uneven filling of the orbitals or slight distortion can give a site a gradient or an asymmetry that the structure's symmetry forbids. Where it makes a site's atoms differ, the largest is given. An NQR line leaves out the hyperfine field of that order, which would split it.", "The remaining notes are on the crystal's structure and ground state.", "r²SCAN+U+rVV10 can choose the wrong magnetic order, or give one to a crystal that really has none."], "caution": "Some of these results are doubtful; see the notes after them.", "values": {"sites": {"Rb": {"Vzz_1e21_V_per_m2": 1.53, "asymmetry": 0.76, "isotope": "87Rb", "quadrupole_coupling_size_MHz": 4.93, "highest_NQR_line_MHz": 2.69}, "Tl": {"Vzz_1e21_V_per_m2": 3.75, "asymmetry": 0.81}, "Mo": {"Vzz_1e21_V_per_m2": -0.024, "asymmetry": 0.7, "isotope": "95Mo", "quadrupole_coupling_size_MHz": 0.013, "highest_NQR_line_MHz": 0.004}, "Br1": {"Vzz_1e21_V_per_m2": 24.2, "asymmetry": 0.1, "Vzz_axis": "along b (towards a neighbouring Mo)", "isotope": "79Br", "quadrupole_coupling_size_MHz": 180, "highest_NQR_line_MHz": 90.3}, "Br2": {"Vzz_1e21_V_per_m2": 25.5, "asymmetry": 0.02, "Vzz_axis": "towards a neighbouring Mo", "isotope": "79Br", "quadrupole_coupling_size_MHz": 191, "highest_NQR_line_MHz": 95.3}, "Br3": {"Vzz_1e21_V_per_m2": 24.1, "asymmetry": 0.02, "Vzz_axis": "towards a neighbouring Mo", "isotope": "79Br", "quadrupole_coupling_size_MHz": 180, "highest_NQR_line_MHz": 90.0}}}, "structure": {"origin_choice": 2, "cell": {"a": 7.601, "b": 11.279, "c": 8.685}, "sites": [["Rb", "4e", 0.25, 0.0311, 0.1934], ["Tl", "2a", 0.25, 0.25, 0.6957], ["Mo", "2b", 0.25, 0.75, 0.7973], ["Br", "4e", 0.25, 0.5181, 0.7981], ["Br", "4f", 0.5034, 0.25, 0.4122], ["Br", "4f", 0.5107, 0.25, 0.9848]], "relaxed_in": "r²SCAN+U+rVV10 (U = 2.7 eV on Mo)", "starting_structure": "a calculated one from the Alexandria database"}, "ground_state": {"method": "r²SCAN+U+rVV10", "program": "dft", "energy_above_hull_meV_per_atom": 48, "magnetic_order": "antiferromagnetic"}, "notes_on_the_results": {"notes": ["By Löwdin's projections, Br1's p orbital along the axis of Vzz holds 1.66 electrons, and the two across it 1.93 each on average; Br2's p orbital along the axis of Vzz holds 1.65 electrons, and the two across it 1.93 each on average; Br3's p orbital along the axis of Vzz holds 1.66 electrons, and the two across it 1.93 each on average. These counts move charge from anions to cations, so they compare only between sites with like neighbours, and to about 0.03 electron. In our tests such counts followed large changes of a gradient, but not always those of about 10%.", "Where the asymmetry is near 1, Vzz's sign and axis say little.", "The remaining notes are on the crystal's structure and ground state.", "The ground state's band edges weren't searched for again with spin–orbit coupling, so its gap with that may be too wide.", "The gap in r²SCAN+U+rVV10 may be too narrow, but a U on Mo or W can also open a gap in a crystal that is really a metal."]}, "run_times": {"this_property": ["r²SCAN+U+rVV10 single point with electric field gradients (40 atoms, 32 k-points, spin-polarised): 63 s on 16 vCPUs (Intel Xeon).", "r²SCAN+U+rVV10 single point (40 atoms, 32 k-points, spin-polarised): 2.2 min on 16 vCPUs (Intel Xeon).", "Together these used 51 vCPU-minutes."]}}